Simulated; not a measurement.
{"formula": "ZrPdAs", "space_group": "P-62m", "property": "phonon-limited electrical resistivity", "method": {"name": "An attempt at harmonic phonons and their coupling to each spin's electrons by linear response in PBEsol, without spin–orbit coupling", "program": "dft", "known_error": "It leaves out magnons and disorder of the spins, and in our tests it gave 0.24 to 0.79 times the measured resistivities of seven magnets that are ordered at 300 K, and Fe's current a polarisation of 21%, against 77% measured in a film (arXiv:2412.20531)."}, "notes": ["It's in PBEsol since we don't run r²SCAN's linear response on magnets."], "caution": "The crystal's structure or ground state is in some doubt; see the notes after the results.", "values": {"resistivity_300K_microohm_cm": null}, "structure": {"cell": {"a": 6.73, "c": 3.965}, "sites": [["Zr", "3f", 0.405, 0, 0], ["Pd", "3g", 0.738, 0, 0.5], ["As", "1a", 0, 0, 0], ["As", "2d", "1/3", "2/3", 0.5]], "relaxed_in": "r²SCAN", "starting_structure": "a calculated one from the Materials Cloud three-dimensional crystals database, as copied in the data set Massive Atomic Diversity"}, "ground_state": {"method": "r²SCAN", "program": "dft", "energy_above_hull_meV_per_atom": 56, "magnetic_order": "ferromagnetic", "kind_of_order_is_decided_in_this_method": false}, "notes_on_the_results": {"notes": ["No value is given. PBEsol loses its moments, so the response would be of another state than the ground state's. Either state may be the real one.", "The remaining notes are on the crystal's structure and ground state.", "Another structure of this formula, one built by analogy with a form of ZrNiAs, in space group Pnma, lies 22 meV per atom below the crystal.", "Another structure of this formula, a measured one (COD 1526314) in space group Pmmn, lies 19 meV per atom below the crystal.", "The magnetic order is undecided, since the lowest states are too close to rank with confidence. DFT often gives a metal weak moments that the real one lacks, so this one's may not be real."]}, "run_times": {"this_property": ["PBEsol single point, 3 runs (9 atoms): from 10 s (96 k-points, spin-polarised) to 34 s (832 k-points, spin-polarised) on 4 vCPUs, summing to 60 s.", "PBEsol relaxation (9 atoms, 360 k-points, 7 steps): 24 s on 4 vCPUs (Intel Xeon).", "Together these used 5.6 vCPU-minutes."]}}